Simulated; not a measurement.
{"formula": "Y2RuAuC", "space_group": "P4/mmm", "property": "orbital make-up of the electronic states", "method": {"name": "r²SCAN, with Löwdin's projections of the states", "program": "our DFT code", "known_error": "In our tests on 61 crystals, our DFT code and VASP agreed within 0.05 eV on a centre and 1 point on a share nine times in ten, but another choice of orbitals often changes a share by 10 to 60% of itself, and typically moves a centre by 0.1 eV, or by 0.3 for an early metal's d and 0.7 for a metal's p."}, "notes": ["Our DFT code projects the states on free atoms' orbitals, made orthogonal by Löwdin's method, and our own script averages over energy, so counts and shares are approximate.", "A shell's centre is the mean energy of the middle 80% of its filled states, over all its element's atoms, and its marks are the means around their 10% and 90% points. Its count includes its share of the bonds, so a formally empty shell has one too.", "Energies are from the Fermi level, and states are counted down to −12 eV, or −17 for Y 4d and C 2p. A shell may have gaps between its marks, so its centre is a mean and needn't be a level. Weight in a distant band can pull a mark far out, and the centre too.", "Densities of states are of both spins, and are converged to about 5%, except beside narrow peaks and in dips. Those at the Fermi level are averaged over about 0.1 eV, so beside a steep edge they take in its tail.", "The rest of the states lies in shells that aren't named, such as most elements' outer s, or in no orbital, as between the atoms. Most metals' empty p shells aren't projected on, so their neighbours' counts and shares take in part of that weight.", "The d shell of Y is wide enough to take in part of the neighbours' states, so its weight in the filled states and at the Fermi level can be too high.", "These states are calculated without spin–orbit coupling, which would split Au 5d."], "values": {"filled_shells": {"Y 4d": {"electrons_per_atom": 2.0, "centre_eV": -2.56, "lower_mark_eV": -6.3, "upper_mark_eV": -0.4}, "Ru 4d": {"electrons_per_atom": 7.2, "centre_eV": -2.35, "lower_mark_eV": -5.3, "upper_mark_eV": -0.8}, "Au 5d": {"electrons_per_atom": 9.6, "centre_eV": -4.63, "lower_mark_eV": -5.0, "upper_mark_eV": -3.9}, "C 2p": {"electrons_per_atom": 3.3, "centre_eV": -3.44, "lower_mark_eV": -5.5, "upper_mark_eV": -0.9}}, "states_at_the_fermi_level_per_eV_per_atom": 0.45, "mean_states_per_eV_per_atom_in_ranges_from_the_fermi_level": {"−1.5 to 0 eV": 0.65, "−0.3 to 0 eV": 0.48, "0 to 0.3 eV": 0.42, "0 to 1.5 eV": 0.46}, "shares_at_the_fermi_level_percent": {"Y 4d": 42, "Ru 4d": 26, "C 2p": 8, "Au 5d": 4, "the rest": 19}, "states_at_the_fermi_level_per_eV_per_atom_of_its_element": {"Y 4d": 0.47, "Ru 4d": 0.59, "Au 5d": 0.097, "C 2p": 0.18}}, "structure": {"cell": {"a": 4.975, "c": 3.857}, "sites": [["Y", "2e", 0, 0.5, 0.5], ["Ru", "1a", 0, 0, 0], ["Au", "1c", 0.5, 0.5, 0], ["C", "1b", 0, 0, 0.5]], "relaxed_in": "r²SCAN", "starting_structure": "a calculated one from the Alexandria database"}, "ground_state": {"method": "r²SCAN", "program": "our DFT code", "energy_above_hull_meV_per_atom": 0, "magnetic_order": "none"}, "notes_on_the_results": {"notes": ["Within 1.5 eV of the Fermi level the density of states, per eV and atom and averaged over about 0.1 eV, is highest (1.31) at the lower end of that range. Within 1.5 eV of the Fermi level it is lowest (0.28) at +0.60 eV."]}, "run_times": {"this_property": ["Our DFT code, r²SCAN single point with density of states (5 atoms, 441 k-points, 2,873-point k-mesh for the density of states): 19 s on 4 vCPUs (AMD EPYC)."]}}